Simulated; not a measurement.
{"formula": "Sr2InIrO6", "space_group": "Fm-3m", "property": "magnetic ordering temperature, exchange couplings and magnons", "method": {"name": "r²SCAN linear response, with a classical Monte Carlo", "program": "The DFT code and UppASD 6.0.2"}, "notes": ["These values belong to the calculated collinear order, which may well not be the real one, and another order would have others.", "The spins are turned slightly, with all the electrons free to relax, and the energy is mapped on E = −Σ J e·e over pairs of unit vectors, so a positive J favours parallel spins.", "The Curie–Weiss temperature is much rougher than an ordering temperature, and can have the wrong sign where couplings compete.", "A coupling's neighbours are the number of such pairs that an atom of its first site has, on average.", "The values leave out spin–orbit coupling.", "The remaining notes are on the crystal's structure and ground state.", "Without a U, r²SCAN can turn an insulating oxide or halide with moments into a metal.", "The magnetic orders were compared without spin–orbit coupling, which is strong on Ir, and can change which is lowest.", "r²SCAN can give a metal moments that are too large, or that the real one lacks, and can choose the wrong order."], "caution": "Some of these results are doubtful; see the notes after them.", "values": {"curie_temperature_K": 105, "mean_field_temperature_K": 184, "curie_weiss_temperature_K": 184, "model_keeps_the_order": true, "magnon_bandwidth_meV": 100, "mean_spins_with_what_they_induce_μB": {"Ir": 2.0}, "chief_couplings": [{"pair": "Ir–Ir", "distance_Å": 5.72, "neighbours": 12, "J_meV": 6.42}, {"pair": "Ir–Ir", "distance_Å": 8.09, "neighbours": 6, "J_meV": -4.28}, {"pair": "Ir–Ir", "distance_Å": 9.91, "neighbours": 24, "J_meV": -0.11}]}, "structure": {"cell": {"a": 8.089}, "sites": [["Sr", "8c", 0.25, 0.25, 0.25], ["In", "4a", 0, 0, 0], ["Ir", "4b", 0.5, 0.5, 0.5], ["O", "24e", 0.2592, 0, 0]], "relaxed_in": "r²SCAN", "starting_structure": "a calculated one from the Alexandria database"}, "ground_state": {"method": "r²SCAN", "program": "dft", "energy_above_hull_meV_per_atom": 49, "magnetic_order": "ferromagnetic"}, "notes_on_the_results": {"notes": ["An oxide or a halide without a gap is often a false metal, whose couplings can be far from the real crystal's.", "In this calculation it is a metal. The moment on O (0.14 μB) counts as induced, and not as a spin. Induced moments are by Hirshfeld's partitioning.", "All of one atom's couplings add up to: Ir +47.5 meV. The model fades them out between 12 and 24 Å, and each sum is of the faded ones, though the chief couplings are given whole.", "In the model this order is stable against every small turn, so no spiral, canting or other order lies lower.", "Couplings that oppose this order cancel 39% of those that favour it. The Monte Carlo's figure is sensitive to errors in that share.", "The magnons are from linear spin-wave theory without anisotropy, and the stiffness D of ħω = Dq² is 84 meV Å². That is an exchange stiffness A of 0.51 pJ/m. But the long waves depend too much on distant couplings for that to be given as a value. The higher magnons would be broadened by the electrons' spin flips.", "The response is on a k-mesh of 729 points, with a smearing of 0.1 eV.", "A metal's distant couplings converge slowly. In our test on 142 metals of up to 16 atoms, by the force theorem, a k-mesh 1.5 times as fine, with the couplings faded out by 36 Å, changed the mean-field temperature by a median 1%. It changed those stiffnesses and magnon speeds that we would give as values by a median 3%, and one in ten by over 14%, and it reversed the order's stability against small turns in 9 of the metals.", "The remaining notes are on the crystal's structure and ground state.", "The Ir ions lie on a symmetry axis and, by a rough count from the net moment, may have their d level partly filled. Uniform strains that split it led to no clearly lower state, but no run started from a Jahn–Teller distortion that alternates from ion to ion. So r²SCAN could have missed a gap that needs such a distortion, or an order of the orbitals or charges.", "Spin–orbit coupling takes the ground state's density of states at the Fermi level from 0.39 to 0.26 per eV per atom.", "By the formula's charges, its Ir has four 5d electrons, and in an octahedron spin–orbit coupling usually leaves such an ion with no moment (J = 0). So the real crystal may well have no moments on Ir, and no order of them. In our tests K₂OsBr₆ and Ba₂YIrO₆ kept their moments even with the coupling, though both are really non-magnetic (Warzanowski et al., doi:10.1103/PhysRevB.108.125120, 2023; and Hammerath et al., arXiv:1707.06027, 2017)."]}, "run_times": {"this_property": ["r²SCAN single point with exchange couplings (10 atoms, 9×9×9 k-mesh, spin-polarised): 3.0 min on 4 vCPUs (Intel Xeon).", "UppASD, classical Heisenberg Monte Carlo temperature scan with the model's ground state and spin waves (1 spin and 214 couplings per cell, supercells of some thousands of spins): 4.5 min on 2 vCPUs (AMD EPYC).", "Together these used 21 vCPU-minutes."]}}